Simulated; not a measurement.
{"formula": "Cs2SrPbSb2", "space_group": "Ibam", "property": "Bader charges", "method": {"name": "r²SCAN+rVV10, with Bader's analysis of the density", "program": "our DFT code", "known_error": "In our tests on over 100 crystals, our DFT code's and VASP's mean charges of an element differed by 0.01 e in the median, and by about 0.3 e at most, in perchlorates, where our DFT code's match a calculation with all the electrons."}, "notes": ["A Bader charge is not an oxidation state: in a salt it's usually smaller, and in an alloy it also counts how the atoms share the space.", "Our own script averages the atoms' charges, and gives any maximum of the density on a bond between two like atoms of a non-metal or metalloid to those atoms.", "The values leave out spin–orbit coupling.", "The remaining notes are on the crystal's structure and ground state.", "Without spin–orbit coupling, a narrow gap in r²SCAN+rVV10 of a compound of Sb, Te, Hg or Tl can be too wide as well as too narrow.", "With spin–orbit coupling a gap in r²SCAN+rVV10 is usually too narrow, so it needn't be nearer the real one than the gap without."], "values": {"mean_charges_e": {"Cs": 0.7, "Sr": 1.33, "Pb": 0.22, "Sb": -1.47}, "mean_basin_volumes_Å3": {"Cs": 45.0, "Sr": 23.1, "Pb": 34.5, "Sb": 59.2}}, "structure": {"cell": {"a": 7.695, "b": 17.694, "c": 7.882}, "sites": [["Cs", "8j", 0.2298, 0.32, 0], ["Sr", "4a", 0, 0, 0.25], ["Pb", "4b", 0.5, 0, 0.25], ["Sb", "8j", 0.2454, 0.6002, 0]], "relaxed_in": "r²SCAN+rVV10", "starting_structure": "a calculated one from the Alexandria database"}, "ground_state": {"method": "r²SCAN+rVV10", "program": "our DFT code", "energy_above_hull_meV_per_atom": 42, "magnetic_order": "none"}, "run_times": {"this_property": ["Our DFT code, r²SCAN+rVV10 single point with Bader charges (12 atoms, 75 k-points): 61 s on 4 vCPUs (Intel Xeon)."]}}